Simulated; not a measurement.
{"material": "Os on InGaAs₂(001)", "family": "semiconductors under one contact", "design": {"semiconductor": "InGaAs2", "face": "(001)", "contact": "Os"}, "name": "Os on InGaAs₂(001)", "semiconductor": "InGaAs2", "semiconductor_face": "(001)", "contact": "Os", "contact_structure": "hcp", "contact_space_group": "P6_3/mmc", "spin": "none, so any magnetic order is left out", "terminating_element": null, "segregated_element": null, "method": "Periodic cells of alternating semiconductor and contact, each with two interfaces and its own orientation of the contact, which takes the strain. The learned potential PET-MAD chose each cell's endings and arrangement. Our DFT code then relaxed all but the semiconductor's middle in r²SCAN (PAW, 480 eV). A barrier joins r²SCAN's Fermi level to the bulk's HSE06 band edges through the electrostatic potential in that middle, with spin–orbit coupling in the valence edge. It and the interface energy are means of the cell's two interfaces. The interface energy is against the bulk semiconductor and the strained contact, whose strain energy is the learned potential's, at the chemical potentials given, which are in the middle of any range that is left free, and against the pure element for any added atoms. That with no reservoir has each cell at the potentials that favour it least, of those that the two crystals allow with the difference between the two mixed elements held as given. A relaxation has settled once its forces are under 0.12 eV/Å and the next step promises under 0.03 eV, or once they are under 0.35 eV/Å and two steps have gained under 0.03 eV.", "check_against_measurements": {"summary": "The calculated electron barriers were compared with 84 published values, for cleanly laid metals and a few silicides on 16 semiconductors, and their difference between two semiconductors under one contact was 0.42 eV off (root mean square), or 0.38 eV without two partly finished cases. Diamond, SiC, GaN and ZnO were then set aside, as their barriers had been 0.6 to 1.2 eV off in separate checks of changing the contact, and on the other eleven it was 0.30 eV off, against 0.58 eV for predicting none, with barriers that were 0.16 eV too low on average, and nearly 0.4 eV on ZnS, ZnTe and CdTe. The difference between two contacts on one III–V crystal was worse than predicting none, and so was that between two nitrides or other such compounds on Si or Ge. On Ge, counting a later comparison, six of the seven contacts that were calculated under 0.35 eV measure 0.49 to 0.60. The ordered alloys, InAs, GaSb, AlSb, AlP, BP, BAs, BeTe, CdSe, the polar faces of CdS, compound contacts on any of these but Si and Ge, hole barriers, interface energies and the effect of changing the face are unchecked.", "properties": {"electron barrier": {"bar": "missed, with an error in a change of 0.42 eV, against a bar of 0.40 and 1.50 for predicting no change, once two partly finished cases are counted", "least_change_taken_as_resolved": "0.45 eV"}}, "failed": {"a barrier's change between two contacts on one III–V crystal": "an error in a change of 0.22 eV, against a bar of 0.40 and 0.17 for predicting no change", "a barrier's change between two nitrides or other such compounds on Si or Ge": "an error in a change of 0.36 eV, against a bar of 0.40 and 0.26 for predicting no change"}}, "notes": ["arsenic's chemical potential is against its layers as r²SCAN relaxed them, which lie much further apart than in grey arsenic", "every interface is clean and at 0 K; the search lets the outer 3 to 4 Å of each crystal mix, which for a reactive metal can take up most or all of the contact, as that may be only 11 Å thick", "the search is short and can miss the lowest arrangement, and the barriers have no image lowering or band bending", "the k-mesh is shifted to leave out the zone's centre, so states at a band's very edge aren't sampled; a negative barrier means that the Fermi level lies in the band, and its size is rough", "VASP supplied the band edges' small steps from the k-mesh to the true extrema, and the spin–orbit shift", "the two mixed elements' chemical potentials differ as the energies of formation of InAs and GaAs do, or as nearly as the contact allows", "InGaAs₂ is an ordered crystal, which stands for the alloy with equal parts"], "caution": "Some of these results are doubtful; see the notes after them.", "electron_barrier_eV": 0.11, "hole_barrier_eV": 0.41, "hse06_band_gap_eV": 0.52, "interface_energy_J_per_m2": 1.83, "interface_energy_with_no_reservoir_J_per_m2": 1.92, "values_are": "means over the cells", "cells_without_a_result": 0, "barrier_standard_error_eV": 0.1, "barrier_standard_error_is": "from the 0.14 eV by which such a contact's cells usually scatter", "chemical_potentials_against_the_elements_eV": {"In": -0.36, "Ga": -0.49, "As": -0.36, "Os": 0.0}, "cells": [{"contact_face": "(10-10)", "contact_strains_percent": [1.2, -3.8], "area_angstrom2": 69.0, "formula": "As35Ga17In16Os72", "electron_barrier_eV": 0.09, "hole_barrier_eV": 0.43, "interface_energy_J_per_m2": 1.93, "rough_electron_barriers_at_the_semiconductors_upper_and_lower_faces_from_the_field_in_its_middle_eV": [-0.04, 0.22], "k_mesh": [4, 4, 1], "largest_force_eV_per_angstrom": 0.103, "relaxation_settled": true, "thickest_mixed_layer_angstrom": 0.0, "contact_atoms": 72, "contact_atoms_over_3.6_angstrom_from_the_semiconductors": 48, "structure_from_the_learned_potential": {"lattice_angstrom": [[8.308, 0.0, 0.0], [0.0, 8.308, 0.0], [0.677, 0.316, 38.824]], "species": ["Os", "Os", "Os", "Os", "Os", "Os", "Os", "Os", "Os", "Os", "Os", "Os", "Os", "Os", "Os", "Os", "Os", "Os", "Os", "Os", "Os", "Os", "Os", "Os", "As", "As", "As", "As", "In", "In", "In", "In", "As", "As", "As", "As", "Ga", "Ga", "Ga", "Ga", "As", "As", "As", "As", "In", "In", "In", "In", "As", "As", "As", "As", "Ga", "Ga", "Ga", "Ga", "As", "As", "As", "As", "In", "In", "In", "In", "As", "As", "As", "As", "Ga", "Ga", "Ga", "Ga", "As", "As", "As", "As", "In", "In", "In", "In", "As", "As", "As", "As", "Ga", "Ga", "Ga", "Ga", "Ga", "As", "As", "As", "Os", "Os", "Os", "Os", "Os", "Os", "Os", "Os", "Os", "Os", "Os", "Os", "Os", "Os", "Os", "Os", "Os", "Os", "Os", "Os", "Os", "Os", "Os", "Os", "Os", "Os", "Os", "Os", "Os", "Os", "Os", "Os", "Os", "Os", "Os", "Os", "Os", "Os", "Os", "Os", "Os", "Os", "Os", "Os", "Os", "Os", "Os", "Os"], "cartesian_positions_angstrom": [[1.402, 8.017, -16.284], [6.939, 3.863, -16.287], [1.402, 3.862, -16.284], [6.939, 8.017, -16.287], [4.171, 3.867, -16.246], [4.171, 8.021, -16.246], [0.016, 1.78, -15.48], [0.016, 5.934, -15.48], [2.778, 1.791, -15.471], [5.564, 1.791, -15.472], [5.564, 5.946, -15.472], [2.778, 5.945, -15.471], [0.016, 8.001, -13.945], [0.016, 3.846, -13.945], [2.753, 8.028, -13.909], [2.753, 3.874, -13.909], [5.589, 8.029, -13.909], [5.589, 3.875, -13.909], [4.172, 5.963, -13.154], [4.172, 1.809, -13.154], [1.405, 5.931, -13.026], [6.938, 1.776, -13.026], [1.405, 1.777, -13.026], [6.938, 5.931, -13.026], [4.166, 8.072, -11.727], [4.168, 3.918, -11.727], [0.018, 0.193, -11.563], [0.019, 4.347, -11.563], [6.288, 2.146, -10.371], [6.288, 6.3, -10.371], [2.022, 6.311, -10.364], [2.022, 2.157, -10.364], [4.157, 6.16, -8.738], [4.157, 2.006, -8.738], [8.307, 6.303, -8.594], [8.307, 2.149, -8.594], [0.002, 0.061, -7.25], [8.31, 4.215, -7.25], [4.157, -0.06, -7.338], [4.157, 4.094, -7.338], [6.215, 8.308, -5.927], [6.215, 4.154, -5.927], [2.099, -0.0, -5.928], [2.099, 4.154, -5.928], [6.231, 6.231, -4.323], [6.231, 2.077, -4.323], [2.077, 6.231, -4.323], [2.077, 2.077, -4.323], [0.0, 6.231, -2.726], [8.308, 2.077, -2.726], [4.154, 6.231, -2.726], [4.154, 2.077, -2.726], [0.0, 0.0, -1.363], [8.308, 4.154, -1.363], [4.154, 0.0, -1.363], [4.154, 4.154, -1.363], [6.231, 8.308, 0.0], [6.231, 4.154, 0.0], [2.077, 0.0, 0.0], [2.077, 4.154, 0.0], [6.231, 6.231, 1.597], [6.231, 2.077, 1.597], [2.077, 6.231, 1.597], [2.077, 2.077, 1.597], [0.0, 6.231, 3.195], [8.308, 2.077, 3.195], [4.154, 6.231, 3.195], [4.154, 2.077, 3.195], [0.0, 0.0, 4.557], [8.308, 4.154, 4.557], [4.154, 0.0, 4.557], [4.154, 4.154, 4.557], [6.231, 8.312, 5.982], [6.232, 4.156, 5.984], [2.077, -0.042, 5.894], [2.077, 4.15, 5.892], [2.072, 2.049, 7.415], [2.073, 6.2, 7.494], [6.227, 2.08, 7.616], [6.224, 6.235, 7.603], [0.071, 6.271, 9.158], [4.074, 6.272, 9.163], [4.013, 2.118, 9.166], [0.134, 2.117, 9.167], [4.003, 4.23, 10.638], [3.984, 0.075, 10.64], [0.172, 0.071, 10.639], [0.153, 4.235, 10.639], [2.073, 2.134, 11.362], [6.231, 6.904, 11.488], [6.232, 2.724, 11.488], [2.079, 6.274, 11.598], [2.08, 0.096, 12.806], [2.08, 4.146, 12.82], [4.856, 4.17, 12.998], [4.857, 0.031, 12.998], [7.613, 0.031, 13.0], [7.613, 4.17, 13.001], [3.457, 6.265, 13.776], [0.7, 6.265, 13.779], [3.469, 2.11, 13.814], [0.689, 2.11, 13.815], [6.233, 6.24, 13.856], [6.233, 2.085, 13.866], [0.699, 4.189, 15.365], [3.458, 4.19, 15.362], [3.459, 0.022, 15.363], [0.698, 0.022, 15.365], [6.233, 4.176, 15.406], [6.233, 0.018, 15.407], [2.079, 6.259, 16.139], [2.079, 2.104, 16.149], [7.63, 2.102, 16.178], [4.833, 2.102, 16.175], [7.622, 6.256, 16.183], [4.842, 6.256, 16.181], [4.838, 0.027, 17.761], [4.838, 4.179, 17.762], [2.08, 0.025, 17.761], [2.08, 4.182, 17.761], [7.625, 0.027, 17.763], [7.625, 4.178, 17.764], [3.458, 2.103, 18.569], [3.46, 6.257, 18.567], [0.699, 2.103, 18.564], [0.698, 6.257, 18.562], [6.23, 2.103, 18.563], [6.23, 6.257, 18.559], [3.466, 0.026, 20.158], [3.466, 4.181, 20.158], [0.695, 0.026, 20.154], [0.695, 4.18, 20.154], [6.228, 0.026, 20.153], [6.228, 4.181, 20.153], [2.078, 2.103, 20.953], [2.078, 6.257, 20.953], [7.616, 2.103, 20.949], [7.617, 6.257, 20.948], [4.847, 2.104, 20.966], [4.846, 6.259, 20.965]]}, "structure_relaxed_in_r2scan": {"lattice_angstrom": [[8.308, 0.0, 0.0], [0.0, 8.308, 0.0], [0.676, 0.292, 38.845]], "species": ["Os", "Os", "Os", "Os", "Os", "Os", "Os", "Os", "Os", "Os", "Os", "Os", "Os", "Os", "Os", "Os", "Os", "Os", "Os", "Os", "Os", "Os", "Os", "Os", "As", "As", "As", "As", "In", "In", "In", "In", "As", "As", "As", "As", "Ga", "Ga", "Ga", "Ga", "As", "As", "As", "As", "In", "In", "In", "In", "As", "As", "As", "As", "Ga", "Ga", "Ga", "Ga", "As", "As", "As", "As", "In", "In", "In", "In", "As", "As", "As", "As", "Ga", "Ga", "Ga", "Ga", "As", "As", "As", "As", "In", "In", "In", "In", "As", "As", "As", "As", "Ga", "Ga", "Ga", "Ga", "Ga", "As", "As", "As", "Os", "Os", "Os", "Os", "Os", "Os", "Os", "Os", "Os", "Os", "Os", "Os", "Os", "Os", "Os", "Os", "Os", "Os", "Os", "Os", "Os", "Os", "Os", "Os", "Os", "Os", "Os", "Os", "Os", "Os", "Os", "Os", "Os", "Os", "Os", "Os", "Os", "Os", "Os", "Os", "Os", "Os", "Os", "Os", "Os", "Os", "Os", "Os"], "cartesian_positions_angstrom": [[1.401, 8.034, -16.294], [6.945, 3.88, -16.293], [1.402, 3.88, -16.293], [6.943, 8.034, -16.291], [4.169, 3.881, -16.26], [4.171, 8.035, -16.259], [0.017, 1.792, -15.491], [0.018, 5.947, -15.493], [2.781, 1.805, -15.463], [5.562, 1.806, -15.462], [5.563, 5.959, -15.462], [2.781, 5.96, -15.464], [0.02, 8.013, -13.952], [0.019, 3.86, -13.951], [2.747, 8.045, -13.909], [2.747, 3.892, -13.91], [5.591, 8.047, -13.908], [5.592, 3.893, -13.906], [4.17, 5.972, -13.16], [4.168, 1.818, -13.162], [1.399, 5.945, -13.015], [6.946, 1.794, -13.018], [1.397, 1.791, -13.014], [6.946, 5.949, -13.016], [4.16, 8.077, -11.755], [4.163, 3.92, -11.755], [0.009, 0.192, -11.586], [0.011, 4.347, -11.586], [6.292, 2.109, -10.387], [6.292, 6.264, -10.387], [2.026, 6.264, -10.38], [2.024, 2.112, -10.379], [4.16, 6.166, -8.736], [4.159, 2.012, -8.737], [8.31, 6.292, -8.595], [8.31, 2.138, -8.594], [0.001, 0.056, -7.255], [8.31, 4.21, -7.255], [4.157, -0.052, -7.332], [4.157, 4.102, -7.332], [6.214, 8.307, -5.919], [6.215, 4.153, -5.919], [2.097, -0.001, -5.92], [2.097, 4.153, -5.92], [6.231, 6.231, -4.323], [6.231, 2.077, -4.323], [2.077, 6.231, -4.323], [2.077, 2.077, -4.323], [0.0, 6.231, -2.726], [8.308, 2.077, -2.726], [4.154, 6.231, -2.726], [4.154, 2.077, -2.726], [0.0, 0.0, -1.363], [8.308, 4.154, -1.363], [4.154, 0.0, -1.363], [4.154, 4.154, -1.363], [6.231, 8.308, 0.0], [6.231, 4.154, 0.0], [2.077, 0.0, 0.0], [2.077, 4.154, 0.0], [6.231, 6.231, 1.597], [6.231, 2.077, 1.597], [2.077, 6.231, 1.597], [2.077, 2.077, 1.597], [0.0, 6.231, 3.195], [8.308, 2.077, 3.195], [4.154, 6.231, 3.195], [4.154, 2.077, 3.195], [0.0, 0.0, 4.557], [8.308, 4.154, 4.557], [4.154, 0.0, 4.557], [4.154, 4.154, 4.557], [6.231, 8.314, 5.959], [6.231, 4.164, 5.964], [2.077, -0.027, 5.891], [2.077, 4.157, 5.889], [2.076, 2.063, 7.433], [2.078, 6.213, 7.491], [6.232, 2.083, 7.584], [6.232, 6.245, 7.596], [0.072, 6.303, 9.157], [4.084, 6.315, 9.157], [4.054, 2.151, 9.145], [0.1, 2.139, 9.149], [4.011, 4.255, 10.648], [3.964, 0.11, 10.662], [0.2, 0.093, 10.664], [0.16, 4.246, 10.653], [2.077, 2.13, 11.395], [6.231, 6.866, 11.51], [6.233, 2.695, 11.517], [2.086, 6.249, 11.608], [2.075, 0.08, 12.827], [2.077, 4.114, 12.869], [4.862, 4.179, 12.991], [4.861, 0.041, 12.996], [7.601, 0.04, 12.997], [7.597, 4.183, 12.991], [3.44, 6.258, 13.783], [0.715, 6.26, 13.784], [3.47, 2.103, 13.824], [0.684, 2.103, 13.821], [6.229, 6.227, 13.868], [6.229, 2.079, 13.871], [0.692, 4.18, 15.356], [3.463, 4.181, 15.356], [3.462, 0.009, 15.353], [0.693, 0.01, 15.354], [6.231, 4.168, 15.414], [6.23, 0.01, 15.405], [2.077, 6.252, 16.137], [2.078, 2.094, 16.143], [7.636, 2.097, 16.182], [4.824, 2.098, 16.184], [7.623, 6.251, 16.185], [4.84, 6.251, 16.187], [4.841, 0.017, 17.77], [4.838, 4.172, 17.771], [2.079, 0.014, 17.751], [2.079, 4.173, 17.752], [7.621, 0.017, 17.769], [7.624, 4.171, 17.769], [3.46, 2.094, 18.58], [3.46, 6.25, 18.585], [0.699, 2.094, 18.581], [0.698, 6.249, 18.584], [6.23, 2.094, 18.579], [6.23, 6.248, 18.582], [3.465, 0.02, 20.166], [3.464, 4.171, 20.166], [0.695, 0.017, 20.16], [0.696, 4.169, 20.16], [6.231, 0.016, 20.162], [6.23, 4.17, 20.163], [2.077, 2.094, 20.967], [2.076, 6.249, 20.965], [7.622, 2.094, 20.967], [7.621, 6.249, 20.967], [4.847, 2.094, 20.985], [4.846, 6.249, 20.985]]}}, {"contact_face": "(0001)", "contact_strains_percent": [5.1, 1.2], "area_angstrom2": 103.5, "formula": "As48Ga20In25Os120", "electron_barrier_eV": 0.12, "hole_barrier_eV": 0.4, "interface_energy_J_per_m2": 1.74, "depth_of_the_deepest_atom_whose_bonding_differs_from_the_bulks_angstrom": 4.4, "k_mesh": [4, 2, 1], "largest_force_eV_per_angstrom": 0.109, "relaxation_settled": true, "thickest_mixed_layer_angstrom": 0.0, "contact_atoms": 120, "contact_atoms_over_3.6_angstrom_from_the_semiconductors": 90, "structure_from_the_learned_potential": {"lattice_angstrom": [[-8.308, 0.0, 0.0], [-4.154, -12.462, 0.0], [-0.759, 0.119, 39.864]], "species": ["Os", "Os", "Os", "Os", "Os", "Os", "Os", "Os", "Os", "Os", "Os", "Os", "Os", "Os", "Os", "Os", "Os", "Os", "Os", "Os", "Os", "Os", "Os", "Os", "Os", "Os", "Os", "Os", "Os", "Os", "As", "As", "As", "As", "As", "As", "In", "In", "In", "In", "In", "As", "As", "As", "As", "In", "As", "Ga", "Ga", "Ga", "Ga", "Ga", "Ga", "As", "As", "As", "As", "As", "As", "As", "In", "In", "In", "In", "In", "In", "As", "As", "As", "As", "As", "As", "Ga", "Ga", "Ga", "Ga", "Ga", "Ga", "As", "As", "As", "As", "As", "As", "In", "In", "In", "In", "In", "In", "As", "As", "As", "As", "As", "As", "Ga", "Ga", "Ga", "Ga", "Ga", "Ga", "As", "As", "As", "As", "As", "As", "In", "In", "In", "In", "In", "In", "In", "Ga", "Ga", "As", "As", "As", "As", "As", "As", "Os", "Os", "Os", "Os", "Os", "Os", "Os", "Os", "Os", "Os", "Os", "Os", "Os", "Os", "Os", "Os", "Os", "Os", "Os", "Os", "Os", "Os", "Os", "Os", "Os", "Os", "Os", "Os", "Os", "Os", "Os", "Os", "Os", "Os", "Os", "Os", "Os", "Os", "Os", "Os", "Os", "Os", "Os", "Os", "Os", "Os", "Os", "Os", "Os", "Os", "Os", "Os", "Os", "Os", "Os", "Os", "Os", "Os", "Os", "Os", "Os", "Os", "Os", "Os", "Os", "Os", "Os", "Os", "Os", "Os", "Os", "Os", "Os", "Os", "Os", "Os", "Os", "Os", "Os", "Os", "Os", "Os", "Os", "Os", "Os", "Os", "Os", "Os", "Os", "Os"], "cartesian_positions_angstrom": [[-7.641, -9.642, -15.334], [-6.256, -2.182, -15.328], [-0.729, -2.193, -15.315], [-10.414, -9.689, -15.316], [-4.874, -9.671, -15.318], [-4.866, -4.651, -15.298], [-7.638, -4.646, -15.291], [-2.099, -4.656, -15.286], [-9.021, -7.165, -15.3], [-3.492, -2.179, -15.283], [-6.262, -12.149, -15.291], [-3.49, -7.164, -15.295], [-9.041, -12.143, -15.279], [-11.796, -12.142, -15.279], [-6.257, -7.174, -15.29], [-7.65, -1.399, -13.24], [-3.483, -3.814, -13.212], [-7.638, -11.313, -13.226], [-2.106, -6.36, -13.222], [-4.852, -6.348, -13.218], [-3.472, -8.77, -13.223], [-2.131, -1.348, -13.193], [-4.919, -11.286, -13.199], [-9.047, -8.798, -13.224], [-4.868, -1.342, -13.194], [-10.385, -11.272, -13.156], [-6.183, -3.756, -13.188], [-7.64, -6.39, -13.174], [-9.061, -3.772, -13.18], [-6.249, -8.822, -13.179], [-11.905, -12.306, -11.392], [-7.607, -4.662, -11.407], [-3.559, -0.388, -11.303], [-4.827, -7.865, -11.268], [-7.676, -7.953, -11.274], [-10.418, -7.858, -11.21], [-3.338, -5.169, -10.877], [-5.939, -2.329, -10.667], [-1.756, -2.502, -10.617], [-6.049, -10.508, -10.631], [-10.096, -10.476, -10.398], [-8.121, -2.147, -8.828], [-3.991, -2.199, -8.77], [-8.094, -10.388, -8.726], [-4.036, -10.392, -8.78], [-6.54, -6.158, -9.272], [-4.075, -6.11, -8.488], [-8.379, -8.314, -7.281], [-8.386, -4.11, -7.282], [-4.151, -8.421, -7.305], [-4.188, -4.033, -7.166], [-4.066, -0.067, -7.391], [0.075, -0.033, -7.404], [-8.954, -6.208, -8.504], [-10.426, -8.343, -5.898], [-2.103, -4.117, -5.862], [-6.25, -8.302, -5.958], [-6.296, -4.143, -5.901], [-6.164, -0.013, -5.99], [-2.003, -0.017, -5.98], [-10.385, -10.385, -4.323], [-2.077, -6.231, -4.323], [-6.231, -10.385, -4.323], [-6.231, -6.231, -4.323], [-6.231, -2.077, -4.323], [-2.077, -2.077, -4.323], [-8.308, -10.385, -2.726], [-8.308, -6.231, -2.726], [-4.154, -10.385, -2.726], [-4.154, -6.231, -2.726], [-4.154, -2.077, -2.726], [-8.308, -2.077, -2.726], [-8.308, -8.308, -1.363], [-8.308, -4.154, -1.363], [-4.154, -8.308, -1.363], [-4.154, -4.154, -1.363], [-4.154, 0.0, -1.363], [0.0, 0.0, -1.363], [-10.385, -8.308, 0.0], [-2.077, -4.154, 0.0], [-6.231, -8.308, 0.0], [-6.231, -4.154, 0.0], [-6.231, 0.0, 0.0], [-2.077, 0.0, 0.0], [-10.385, -10.385, 1.597], [-2.077, -6.231, 1.597], [-6.231, -10.385, 1.597], [-6.231, -6.231, 1.597], [-6.231, -2.077, 1.597], [-2.077, -2.077, 1.597], [-8.308, -10.385, 3.195], [-8.308, -6.231, 3.195], [-4.154, -10.385, 3.195], [-4.154, -6.231, 3.195], [-4.154, -2.077, 3.195], [-8.308, -2.077, 3.195], [-8.308, -8.308, 4.557], [-8.308, -4.154, 4.557], [-4.154, -8.308, 4.557], [-4.154, -4.154, 4.557], [-4.154, 0.0, 4.557], [0.0, 0.0, 4.557], [-10.377, -8.328, 5.985], [-2.061, -4.152, 5.941], [-6.24, -8.31, 5.953], [-6.283, -4.199, 5.931], [-6.232, -0.039, 5.977], [-2.049, -0.004, 5.842], [-5.781, -10.433, 7.427], [-6.965, -2.134, 7.443], [-11.155, -10.427, 7.433], [-1.843, -2.028, 7.514], [-6.289, -6.249, 7.604], [-2.15, -6.231, 7.595], [-4.236, -5.654, 9.47], [-3.117, -1.034, 9.705], [-6.974, -10.55, 9.731], [-5.583, -2.878, 9.81], [-8.324, -6.372, 9.797], [-9.797, -10.503, 9.835], [-8.296, -0.973, 9.934], [-4.313, -8.656, 9.943], [-1.575, -3.767, 9.937], [-8.355, -4.635, 11.682], [-1.482, -1.998, 11.704], [-11.136, -9.56, 11.72], [-6.957, -2.076, 11.721], [-5.608, -4.516, 11.758], [-8.39, -9.562, 11.765], [-5.66, -9.572, 11.798], [-4.268, -2.07, 11.78], [-9.779, -7.059, 11.786], [-7.005, -7.064, 11.797], [-9.786, -11.989, 11.808], [-2.906, -4.624, 11.804], [-7.0, -12.03, 11.818], [-4.244, -7.039, 11.842], [-4.262, -11.961, 11.845], [-8.399, -6.215, 13.84], [-7.03, -3.717, 13.835], [-1.462, -3.708, 13.838], [-9.793, -8.702, 13.852], [-5.636, -1.235, 13.857], [-8.402, -11.178, 13.867], [-7.02, -8.7, 13.874], [-4.254, -3.71, 13.866], [-11.164, -11.164, 13.877], [-8.404, -1.221, 13.868], [-2.856, -1.233, 13.88], [-5.642, -6.184, 13.886], [-2.844, -6.222, 13.896], [-4.246, -8.718, 13.906], [-5.644, -11.177, 13.917], [-5.638, -9.53, 16.033], [-8.406, -9.531, 16.023], [-7.025, -12.036, 16.026], [-11.164, -9.532, 16.025], [-9.785, -12.034, 16.016], [-4.248, -2.061, 16.017], [-4.242, -12.034, 16.024], [-7.02, -2.066, 16.008], [-5.64, -4.54, 16.012], [-1.474, -2.069, 16.009], [-8.402, -4.552, 16.002], [-7.022, -7.042, 16.02], [-2.854, -4.543, 16.008], [-9.775, -7.054, 16.024], [-4.248, -7.047, 16.019], [-5.635, -11.192, 18.15], [-8.405, -11.189, 18.15], [-2.863, -1.226, 18.151], [-11.17, -11.191, 18.149], [-5.635, -1.223, 18.147], [-4.247, -3.713, 18.146], [-8.402, -1.226, 18.148], [-7.02, -3.711, 18.147], [-5.633, -6.201, 18.147], [-1.477, -3.713, 18.147], [-8.402, -6.201, 18.149], [-7.021, -8.694, 18.158], [-2.862, -6.203, 18.146], [-9.786, -8.697, 18.16], [-4.248, -8.695, 18.159], [-5.633, -9.54, 20.287], [-8.402, -9.54, 20.29], [-7.02, -12.031, 20.286], [-11.172, -9.541, 20.287], [-9.787, -12.031, 20.284], [-4.249, -2.06, 20.285], [-4.249, -12.031, 20.281], [-7.017, -2.058, 20.286], [-5.631, -4.552, 20.284], [-1.479, -2.06, 20.286], [-8.401, -4.553, 20.283], [-7.017, -7.036, 20.287], [-2.862, -4.552, 20.283], [-9.785, -7.037, 20.289], [-4.247, -7.039, 20.288], [-5.632, -11.201, 22.419], [-8.408, -11.198, 22.423], [-2.87, -1.219, 22.419], [-11.176, -11.205, 22.416], [-5.631, -1.212, 22.419], [-4.245, -3.712, 22.417], [-8.407, -1.209, 22.414], [-7.018, -3.718, 22.416], [-5.634, -6.2, 22.422], [-1.478, -3.72, 22.417], [-8.399, -6.195, 22.429], [-7.013, -8.689, 22.415], [-2.863, -6.197, 22.422], [-9.792, -8.695, 22.416], [-4.248, -8.7, 22.415]]}, "structure_relaxed_in_r2scan": {"lattice_angstrom": [[-8.308, 0.0, 0.0], [-4.154, -12.462, 0.0], [-0.786, 0.088, 39.814]], "species": ["Os", "Os", "Os", "Os", "Os", "Os", "Os", "Os", "Os", "Os", "Os", "Os", "Os", "Os", "Os", "Os", "Os", "Os", "Os", "Os", "Os", "Os", "Os", "Os", "Os", "Os", "Os", "Os", "Os", "Os", "As", "As", "As", "As", "As", "As", "In", "In", "In", "In", "In", "As", "As", "As", "As", "In", "As", "Ga", "Ga", "Ga", "Ga", "Ga", "Ga", "As", "As", "As", "As", "As", "As", "As", "In", "In", "In", "In", "In", "In", "As", "As", "As", "As", "As", "As", "Ga", "Ga", "Ga", "Ga", "Ga", "Ga", "As", "As", "As", "As", "As", "As", "In", "In", "In", "In", "In", "In", "As", "As", "As", "As", "As", "As", "Ga", "Ga", "Ga", "Ga", "Ga", "Ga", "As", "As", "As", "As", "As", "As", "In", "In", "In", "In", "In", "In", "In", "Ga", "Ga", "As", "As", "As", "As", "As", "As", "Os", "Os", "Os", "Os", "Os", "Os", "Os", "Os", "Os", "Os", "Os", "Os", "Os", "Os", "Os", "Os", "Os", "Os", "Os", "Os", "Os", "Os", "Os", "Os", "Os", "Os", "Os", "Os", "Os", "Os", "Os", "Os", "Os", "Os", "Os", "Os", "Os", "Os", "Os", "Os", "Os", "Os", "Os", "Os", "Os", "Os", "Os", "Os", "Os", "Os", "Os", "Os", "Os", "Os", "Os", "Os", "Os", "Os", "Os", "Os", "Os", "Os", "Os", "Os", "Os", "Os", "Os", "Os", "Os", "Os", "Os", "Os", "Os", "Os", "Os", "Os", "Os", "Os", "Os", "Os", "Os", "Os", "Os", "Os", "Os", "Os", "Os", "Os", "Os", "Os"], "cartesian_positions_angstrom": [[-7.604, -9.645, -15.332], [-6.217, -2.165, -15.332], [-0.678, -2.168, -15.313], [-10.372, -9.678, -15.31], [-4.836, -9.66, -15.322], [-4.832, -4.633, -15.29], [-7.6, -4.625, -15.301], [-2.054, -4.632, -15.29], [-8.982, -7.14, -15.303], [-3.45, -2.173, -15.308], [-6.222, -12.135, -15.308], [-3.448, -7.153, -15.32], [-8.997, -12.124, -15.29], [-11.756, -12.135, -15.303], [-6.216, -7.154, -15.3], [-7.597, -1.322, -13.25], [-3.438, -3.806, -13.212], [-7.59, -11.337, -13.243], [-2.084, -6.343, -13.249], [-4.811, -6.342, -13.247], [-3.432, -8.747, -13.24], [-2.106, -1.32, -13.232], [-4.847, -11.311, -13.227], [-9.012, -8.745, -13.23], [-4.816, -1.306, -13.236], [-10.381, -11.299, -13.178], [-6.178, -3.754, -13.203], [-7.592, -6.345, -13.181], [-8.988, -3.774, -13.197], [-6.214, -8.774, -13.203], [-11.931, -12.335, -11.327], [-7.575, -4.65, -11.366], [-3.56, -0.388, -11.297], [-4.801, -7.887, -11.297], [-7.622, -7.946, -11.305], [-10.396, -7.858, -11.246], [-3.464, -5.172, -10.915], [-5.954, -2.301, -10.69], [-1.763, -2.547, -10.68], [-6.065, -10.542, -10.664], [-10.142, -10.487, -10.361], [-8.146, -2.181, -8.834], [-3.998, -2.213, -8.788], [-8.092, -10.389, -8.737], [-4.083, -10.395, -8.781], [-6.576, -6.107, -9.207], [-4.068, -6.113, -8.508], [-8.397, -8.332, -7.276], [-8.419, -4.129, -7.267], [-4.172, -8.429, -7.303], [-4.201, -4.038, -7.172], [-4.091, -0.078, -7.405], [0.048, -0.06, -7.413], [-8.989, -6.232, -8.47], [-10.446, -8.342, -5.891], [-2.128, -4.119, -5.848], [-6.266, -8.301, -5.949], [-6.313, -4.15, -5.898], [-6.183, -0.015, -5.991], [-2.027, -0.018, -5.981], [-10.385, -10.385, -4.323], [-2.077, -6.231, -4.323], [-6.231, -10.385, -4.323], [-6.231, -6.231, -4.323], [-6.231, -2.077, -4.323], [-2.077, -2.077, -4.323], [-8.308, -10.385, -2.726], [-8.308, -6.231, -2.726], [-4.154, -10.385, -2.726], [-4.154, -6.231, -2.726], [-4.154, -2.077, -2.726], [-8.308, -2.077, -2.726], [-8.308, -8.308, -1.363], [-8.308, -4.154, -1.363], [-4.154, -8.308, -1.363], [-4.154, -4.154, -1.363], [-4.154, 0.0, -1.363], [0.0, 0.0, -1.363], [-10.385, -8.308, 0.0], [-2.077, -4.154, 0.0], [-6.231, -8.308, 0.0], [-6.231, -4.154, 0.0], [-6.231, 0.0, 0.0], [-2.077, 0.0, 0.0], [-10.385, -10.385, 1.597], [-2.077, -6.231, 1.597], [-6.231, -10.385, 1.597], [-6.231, -6.231, 1.597], [-6.231, -2.077, 1.597], [-2.077, -2.077, 1.597], [-8.308, -10.385, 3.195], [-8.308, -6.231, 3.195], [-4.154, -10.385, 3.195], [-4.154, -6.231, 3.195], [-4.154, -2.077, 3.195], [-8.308, -2.077, 3.195], [-8.308, -8.308, 4.557], [-8.308, -4.154, 4.557], [-4.154, -8.308, 4.557], [-4.154, -4.154, 4.557], [-4.154, 0.0, 4.557], [0.0, 0.0, 4.557], [-10.373, -8.322, 5.97], [-2.077, -4.148, 5.945], [-6.246, -8.289, 5.928], [-6.312, -4.175, 5.972], [-6.228, 0.06, 5.985], [-2.057, 0.013, 5.848], [-5.818, -10.406, 7.436], [-6.64, -2.042, 7.51], [-11.234, -10.353, 7.483], [-2.35, -2.015, 7.476], [-6.296, -6.264, 7.647], [-2.138, -6.24, 7.612], [-4.202, -5.689, 9.506], [-3.123, -1.001, 9.794], [-6.9, -10.537, 9.776], [-5.545, -2.918, 9.884], [-8.304, -6.394, 9.831], [-9.766, -10.527, 9.857], [-8.282, -1.034, 9.895], [-4.29, -8.664, 9.965], [-1.541, -3.785, 9.913], [-8.362, -4.669, 11.722], [-1.457, -2.05, 11.716], [-11.1, -9.575, 11.768], [-6.94, -2.076, 11.756], [-5.589, -4.555, 11.823], [-8.383, -9.611, 11.823], [-5.641, -9.575, 11.828], [-4.262, -2.11, 11.836], [-9.75, -7.064, 11.83], [-7.005, -7.072, 11.853], [-9.777, -11.99, 11.847], [-2.862, -4.618, 11.822], [-6.984, -12.037, 11.859], [-4.237, -7.063, 11.87], [-4.236, -12.056, 11.853], [-8.389, -6.234, 13.893], [-7.021, -3.725, 13.863], [-1.456, -3.722, 13.869], [-9.777, -8.705, 13.892], [-5.623, -1.227, 13.894], [-8.389, -11.197, 13.912], [-7.0, -8.712, 13.906], [-4.227, -3.727, 13.906], [-11.162, -11.192, 13.897], [-8.386, -1.242, 13.898], [-2.839, -1.253, 13.891], [-5.627, -6.209, 13.916], [-2.832, -6.222, 13.911], [-4.233, -8.723, 13.926], [-5.608, -11.188, 13.922], [-5.623, -9.544, 16.019], [-8.392, -9.548, 16.008], [-7.004, -12.054, 16.012], [-11.151, -9.552, 16.01], [-9.776, -12.043, 16.014], [-4.232, -2.074, 16.01], [-4.231, -12.051, 16.017], [-7.001, -2.079, 16.005], [-5.624, -4.553, 16.001], [-1.462, -2.081, 16.001], [-8.389, -4.564, 15.991], [-7.009, -7.061, 16.014], [-2.843, -4.552, 16.006], [-9.764, -7.065, 16.024], [-4.235, -7.066, 16.009], [-5.615, -11.195, 18.14], [-8.386, -11.193, 18.147], [-2.849, -1.232, 18.14], [-11.156, -11.196, 18.143], [-5.616, -1.224, 18.141], [-4.23, -3.719, 18.139], [-8.386, -1.23, 18.145], [-7.004, -3.721, 18.137], [-5.618, -6.206, 18.141], [-1.46, -3.722, 18.143], [-8.385, -6.207, 18.156], [-7.006, -8.699, 18.15], [-2.847, -6.204, 18.135], [-9.77, -8.7, 18.156], [-4.234, -8.701, 18.151], [-5.618, -9.559, 20.26], [-8.39, -9.56, 20.26], [-7.007, -12.055, 20.263], [-11.163, -9.561, 20.258], [-9.774, -12.056, 20.263], [-4.236, -2.088, 20.26], [-4.237, -12.053, 20.255], [-7.003, -2.085, 20.259], [-5.615, -4.568, 20.264], [-1.464, -2.088, 20.259], [-8.389, -4.565, 20.255], [-7.0, -7.068, 20.268], [-2.848, -4.566, 20.263], [-9.775, -7.064, 20.272], [-4.234, -7.068, 20.261], [-5.619, -11.203, 22.393], [-8.392, -11.204, 22.396], [-2.852, -1.236, 22.395], [-11.158, -11.21, 22.393], [-5.616, -1.227, 22.394], [-4.233, -3.728, 22.404], [-8.389, -1.228, 22.394], [-7.002, -3.73, 22.392], [-5.618, -6.207, 22.392], [-1.465, -3.729, 22.402], [-8.382, -6.21, 22.405], [-7.003, -8.712, 22.393], [-2.848, -6.2, 22.396], [-9.777, -8.714, 22.395], [-4.233, -8.722, 22.398]]}}], "notes_on_the_results": {"notes": ["at electron barriers under 0.17 eV the Fermi level is inside r²SCAN's own conduction band, whose electrons may hold the barrier up", "the search could add or remove atoms at the chemical potentials given, as if from a reservoir, and the interface energy includes what that gained; had the two crystals been their only source, with pure elements left over or the alloy's proportions shifted, the same cells would give 1.92 J/m², or less if those elements reacted in turn", "along (001) this ordered alloy is a stack of pure planes, and the search tried only three of each face's four endings, so which parent compound's layer meets the contact, and a surplus of up to a plane, may come from that limit or from only a slight preference", "the calculated gap is 0.2 to 0.4 eV narrower than the measured one"]}, "run_times": ["structure search with the learned potential PET-MAD, 4 runs (140 to 229 atoms): 784 to 1,554 s each on 16 vCPUs (AMD EPYC).", "r²SCAN relaxation in our DFT code (140 atoms): 201 s on 16 vCPUs (AMD EPYC).", "r²SCAN single point in our DFT code (140 atoms): 494 s on 60 vCPUs (Intel Xeon).", "r²SCAN relaxation in our DFT code (213 atoms): 502 s on 60 vCPUs (AMD EPYC).", "r²SCAN single point in our DFT code (213 atoms): 190 s on 60 vCPUs (AMD EPYC)."]}